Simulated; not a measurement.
{"material": "amorphous Si₆₇La₂₇Ba₆ oxide", "family": "optical oxide films and glasses", "design": {"base": "Si", "second": "La", "second_percent": 27, "third": "Ba", "third_percent": 6, "fourth": null, "fourth_percent": 0}, "nominal_atomic_percent": {"Ba": 2.14, "La": 9.63, "O": 64.35, "Si": 23.89}, "method": "One cell of this glass, which learned potentials quenched from the melt and DFT then relaxed. One cell's values scatter about the glass's. Springs kept the hot anions from pairing. So fast a quench leaves more disorder than a real glass has, and the composition may really crystallise or unmix. VASP then calculated the cells in r²SCAN+rVV10 at one k-point, without spin. A cell counts as relaxed if no force is over 0.15 eV/Å. A learned potential proposes how the ions follow a strain or a field, and directions in which it slides are pinned. That can leave one cell's modulus a fifth too high. The moduli are Voigt's averages, an upper bound. Neighbours are counted within 1.32 times the cation's usual distance to its three nearest anions, and their means are over the cations. The mean bond length averages each kind of bond's median. The formation energy is from the elements' crystals and molecules, whose runs had their own cutoff and k-meshes, with no correction. The electrons' responses are plain r²SCAN's. The spectrum is of independent electrons on a finer mesh, with the empty bands raised by HSE06's shift. Tauc's line is fitted where α is 30,000 to 200,000 per cm, and no gap is given where it ends well below the cells' lowest transitions. The index is at 633 nm, from ε∞ in a finite field, with that spectrum's dispersion.", "check_against_measurements": {"summary": "Against measurements on dense films and bulk glasses of oxides and oxynitrides, this method's mean error, and its root-mean-square error in a change, were: density 1% low and 5% (45 cases); Young's modulus 18% low and 21% (29 cases); index 1% high and 3% (34 cases); dielectric constant κ 3% low and 37% (76 cases); Tauc gap 13% low and 23% (31 cases, and 1 with no value). Over amorphous materials of all sorts, they were 1% high and 2% for 50 bond lengths, and 1% high and 13% for 53 coordination numbers. No formation energy or thermal conductivity was compared.", "properties": {"density": {"bar": "met", "least_change_taken_as_resolved": "12%"}, "Young's modulus": {"bar": "missed, with an error in a change of 21% (23% among films), against a bar of 11% and 64% for predicting no change", "least_change_taken_as_resolved": "26%"}, "refractive index": {"bar": "missed, with an error in a change of 4.1% among films, against a bar of 3.5% and 19% for predicting no change", "least_change_taken_as_resolved": "7%"}, "dielectric constant κ": {"bar": "missed, with an error in a change of 37% (45% among films), against a bar of 15% and 90% for predicting no change", "least_change_taken_as_resolved": "57%"}, "Tauc gap": {"bar": "missed, with an error in a change of 23%, against a bar of 9% and 39% for predicting no change", "least_change_taken_as_resolved": "26%"}, "mean bond length": {"bar": "missed, with an error in a change of 2.7% among films, against a bar of 2% and 22% for predicting no change", "least_change_taken_as_resolved": "4%"}, "mean coordination number": {"bar": "missed, with an error in a change of 13% (15% among films), against a bar of 10% and 69% for predicting no change", "least_change_taken_as_resolved": "17%"}}}, "atoms_in_the_cell": {"Ba": 2, "La": 10, "O": 67, "Si": 25}, "density_g_per_cm3": 3.718, "youngs_modulus_gpa": 62.128, "mean_coordination": 5.0, "mean_bond_length_angstrom": 2.061, "formation_energy_ev_per_atom": -3.216, "static_dielectric_constant": 9.268, "refractive_index": 1.668, "tauc_gap_ev": 6.694, "bulk_modulus_gpa": 46.578, "shear_modulus_gpa": 24.313, "electronic_dielectric_constant": 2.742, "hse06_gap_between_levels_at_gamma_ev": 5.959, "failures": [], "structure_from_the_learned_potential": {"cubic_cell_side_angstrom": 11.517, "positions_angstrom": {"Ba": [[7.826, 4.751, 2.116], [9.798, 3.634, 5.766]], "La": [[6.195, 8.427, 2.46], [2.487, 7.317, 10.38], [7.736, 10.498, 5.372], [4.407, 10.511, 10.743], [7.489, 1.504, 10.847], [0.876, 1.515, 11.325], [2.733, 9.948, 6.555], [6.545, 4.459, 8.032], [9.536, 0.947, 2.732], [2.616, 2.036, 7.028]], "O": [[8.062, 9.287, 7.29], [1.933, 3.417, 0.056], [8.344, 5.584, 4.603], [7.093, 7.707, 9.218], [2.934, 4.148, 2.608], [5.236, 4.53, 3.336], [3.93, 0.214, 8.067], [11.406, 7.629, 9.772], [3.62, 10.833, 4.561], [0.471, 3.023, 7.173], [3.36, 4.038, 5.158], [6.109, 3.621, 10.173], [6.186, 0.097, 9.377], [4.92, 1.014, 2.817], [1.034, 0.073, 6.255], [4.605, 6.056, 7.88], [4.714, 1.573, 5.346], [1.744, 9.339, 9.055], [3.875, 3.643, 8.021], [5.027, 4.352, 0.938], [9.642, 0.298, 11.392], [7.4, 1.727, 1.807], [6.22, 8.816, 0.104], [6.005, 3.745, 5.729], [0.324, 10.44, 0.24], [6.1, 1.931, 7.481], [10.129, 5.281, 9.555], [10.407, 0.991, 7.538], [9.853, 3.456, 3.167], [0.331, 4.671, 1.814], [9.48, 9.204, 0.319], [2.665, 1.781, 3.983], [0.327, 8.863, 4.699], [7.503, 1.582, 5.124], [0.848, 3.578, 4.096], [0.743, 5.706, 11.107], [4.575, 8.217, 9.837], [6.973, 10.847, 2.949], [0.063, 1.995, 1.994], [8.576, 3.552, 8.436], [10.914, 8.04, 2.245], [7.637, 6.681, 6.878], [5.897, 0.133, 0.572], [8.828, 3.472, 11.144], [6.13, 6.178, 10.958], [2.809, 5.818, 0.999], [5.054, 6.157, 5.4], [0.003, 8.644, 7.328], [10.627, 10.07, 9.533], [8.241, 7.483, 1.988], [10.391, 1.18, 4.92], [9.708, 7.678, 5.581], [2.578, 0.043, 0.644], [2.047, 5.804, 8.529], [3.142, 7.78, 6.306], [5.995, 11.052, 6.64], [2.728, 9.052, 0.44], [1.302, 9.905, 2.547], [10.742, 2.679, 9.601], [4.763, 6.715, 2.287], [1.253, 1.296, 8.937], [9.891, 6.632, 0.248], [10.163, 10.357, 6.013], [3.926, 5.15, 10.141], [10.216, 10.352, 3.176], [5.602, 8.264, 7.032], [7.327, 8.181, 4.621]], "Si": [[3.423, 5.074, 8.563], [5.56, 0.368, 7.92], [6.296, 0.54, 2.096], [4.899, 4.645, 4.875], [11.427, 9.309, 3.156], [1.55, 4.802, 0.731], [6.01, 7.747, 10.441], [5.286, 4.768, 10.941], [10.871, 6.301, 10.54], [7.126, 8.086, 7.642], [1.773, 10.198, 1.023], [10.322, 10.378, 11.121], [4.142, 5.227, 2.05], [9.604, 7.882, 1.269], [8.219, 6.999, 5.3], [0.182, 9.005, 8.907], [9.519, 3.782, 9.737], [6.18, 2.067, 5.823], [4.53, 7.116, 6.619], [11.397, 3.427, 2.738], [10.958, 0.3, 6.127], [10.758, 8.829, 5.921], [2.458, 3.393, 3.925], [11.46, 1.997, 8.293], [3.974, 0.781, 4.093]]}}, "structure_relaxed_by_dft": {"cubic_cell_side_angstrom": 11.537, "positions_angstrom": {"Ba": [[7.822, 4.775, 2.125], [9.88, 3.724, 5.784]], "La": [[6.245, 8.451, 2.45], [2.499, 7.32, 10.38], [7.755, 10.505, 5.399], [4.41, 10.525, 10.745], [7.507, 1.492, 10.888], [0.901, 1.53, 11.356], [2.706, 9.932, 6.594], [6.531, 4.447, 8.046], [9.544, 0.98, 2.785], [2.622, 2.03, 7.028]], "O": [[8.107, 9.288, 7.314], [1.93, 3.436, 0.076], [8.358, 5.603, 4.591], [7.115, 7.708, 9.239], [2.937, 4.184, 2.618], [5.247, 4.515, 3.342], [3.931, 0.213, 8.077], [11.451, 7.641, 9.786], [3.575, 10.875, 4.622], [0.489, 3.023, 7.196], [3.372, 4.05, 5.169], [6.094, 3.591, 10.181], [6.175, 0.122, 9.414], [4.911, 0.992, 2.839], [1.037, 0.083, 6.273], [4.606, 6.061, 7.919], [4.713, 1.575, 5.36], [1.753, 9.353, 9.051], [3.867, 3.645, 8.004], [5.025, 4.338, 0.932], [9.658, 0.308, 11.396], [7.398, 1.713, 1.824], [6.216, 8.802, 0.098], [6.03, 3.729, 5.728], [0.319, 10.469, 0.232], [6.107, 1.926, 7.483], [10.177, 5.292, 9.576], [10.443, 0.986, 7.576], [9.869, 3.494, 3.18], [0.343, 4.708, 1.826], [9.507, 9.219, 0.306], [2.665, 1.803, 3.985], [0.324, 8.894, 4.702], [7.501, 1.536, 5.108], [0.852, 3.599, 4.101], [0.772, 5.737, 11.136], [4.581, 8.247, 9.828], [6.976, 10.857, 2.973], [0.042, 2.026, 1.994], [8.589, 3.599, 8.432], [10.945, 8.076, 2.241], [7.672, 6.683, 6.887], [5.889, 0.102, 0.595], [8.813, 3.497, 11.144], [6.092, 6.166, 10.929], [2.839, 5.843, 1.004], [5.082, 6.137, 5.443], [11.532, 8.663, 7.333], [10.648, 10.078, 9.54], [8.28, 7.493, 1.988], [10.405, 1.221, 4.957], [9.715, 7.714, 5.569], [2.586, 0.034, 0.627], [2.034, 5.813, 8.533], [3.165, 7.779, 6.323], [6.02, 11.053, 6.679], [2.709, 9.058, 0.415], [1.305, 9.938, 2.54], [10.75, 2.696, 9.618], [4.839, 6.703, 2.281], [1.261, 1.308, 8.978], [9.938, 6.647, 0.248], [10.186, 10.395, 6.021], [3.896, 5.11, 10.152], [10.227, 10.389, 3.185], [5.635, 8.254, 7.057], [7.319, 8.19, 4.639]], "Si": [[3.406, 5.068, 8.567], [5.565, 0.371, 7.94], [6.291, 0.526, 2.115], [4.92, 4.638, 4.887], [11.447, 9.347, 3.158], [1.569, 4.831, 0.748], [6.01, 7.744, 10.439], [5.266, 4.743, 10.948], [10.917, 6.316, 10.558], [7.164, 8.085, 7.662], [1.767, 10.214, 1.008], [10.339, 10.403, 11.127], [4.17, 5.232, 2.054], [9.64, 7.899, 1.261], [8.229, 7.012, 5.304], [0.185, 9.017, 8.915], [9.529, 3.805, 9.744], [6.192, 2.053, 5.821], [4.555, 7.113, 6.648], [11.415, 3.461, 2.743], [10.98, 0.318, 6.149], [10.77, 8.859, 5.924], [2.464, 3.418, 3.932], [11.489, 2.004, 8.326], [3.955, 0.785, 4.116]]}}, "run_times": ["melt and quench on the learned potential PET-MAD-S 1.6 (with VASP's single points, to correct its pressure), 6 runs (98 to 104 atoms): 7,588 to 11,024 s each on 4 vCPUs (AMD EPYC).", "r²SCAN+rVV10 relaxation in VASP, 6 runs (98 to 104 atoms): 388 to 2,863 s each on 16 vCPUs (AMD EPYC).", "r²SCAN response to a field in VASP, 4 runs (101 to 104 atoms): 1,734 to 2,878 s each on 16 vCPUs (AMD EPYC).", "r²SCAN response to a field in VASP (again, by damped steps, as the Born charges had missed their sum rule) (101 atoms): 2,984 s on 16 vCPUs (AMD EPYC).", "r²SCAN+rVV10 force constants in VASP, 4 runs (101 to 104 atoms): 960 to 1,885 s each on 16 vCPUs (AMD EPYC).", "r²SCAN+rVV10 elastic constants in VASP, 6 runs (98 to 104 atoms): 964 to 1,851 s each on 16 vCPUs (AMD EPYC, Intel Xeon).", "HSE06 levels in VASP, 4 runs (101 to 104 atoms): 243 to 637 s each on 16 vCPUs (AMD EPYC).", "r²SCAN optical spectrum in VASP, 4 runs (101 to 104 atoms): 883 to 1,137 s each on 16 vCPUs (AMD EPYC)."]}